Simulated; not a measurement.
{"formula": "Ac3SbN2", "space_group": "Cmcm", "property": "spin–orbit splittings at the band edges", "method": {"name": "r²SCAN with spin–orbit coupling", "program": "dft", "known_error": "In our tests on 11 semiconductors with no atom heavier than tellurium, r²SCAN's split-off energies were typically 5% under the measured ones (in Carrier and Wei, arXiv:cond-mat/0403409), while its gaps are usually too narrow, and its spin splittings have had only one test against measurement (Sakano et al., arXiv:1205.3005)."}, "notes": ["The bands, and so the gap, were made self-consistent with spin–orbit coupling, with no atom moved.", "The crystal has an inversion, which with time reversal keeps every level twofold, so no band's spins are split.", "Coordinates of k are in the reciprocal axes of the conventional cell.", "The remaining notes are on the crystal's structure and ground state.", "The gap in r²SCAN+rVV10 is typically 20 to 30% too narrow, by our tests.", "With spin–orbit coupling a gap in r²SCAN+rVV10 is usually too narrow, so it needn't be nearer the real one than the gap without."], "values": {"r²SCAN_gap_without_the_coupling_eV": 1.28, "r²SCAN_gap_with_the_coupling_eV": 1.17, "valence_top_at": "zone-boundary point k = (0.5, 0.5, 0)", "conduction_bottom_at": "Γ", "valence_spin_splitting_meV": 0, "valence_spin_splitting_coefficient_α_eV_Å": 0, "conduction_spin_splitting_meV": 0, "conduction_spin_splitting_coefficient_α_eV_Å": 0}, "structure": {"cell": {"a": 9.869, "b": 11.754, "c": 6.148}, "sites": [["Ac", "4c", 0, 0.1015, 0.25], ["Ac", "8g", 0.2163, 0.3944, 0.25], ["Sb", "4c", 0, 0.6813, 0.25], ["N", "8e", 0.1592, 0, 0]], "relaxed_in": "r²SCAN+rVV10", "starting_structure": "a calculated one from the Alexandria database"}, "ground_state": {"method": "r²SCAN+rVV10", "program": "dft", "energy_above_hull_meV_per_atom": 32, "magnetic_order": "none"}, "notes_on_the_results": {"notes": ["Without the coupling, neither edge is a threefold level that lies clear of the other bands, so no split-off energy is given."]}, "run_times": {"this_property": ["r²SCAN single point, 2 runs (12 atoms): 17 s (32 k-points) and 42 s (120 k-points) on 4 vCPUs (Intel Xeon).", "r²SCAN single point with band energies (12 atoms, 32 k-points, bands at 55 k-points): 23 s on 16 vCPUs (Intel Xeon).", "r²SCAN single point with band energies, 2 runs (12 atoms, 32 k-points): 36 s (bands at 10 k-points) and 51 s (bands at 26 k-points) on 4 vCPUs (Intel Xeon).", "r²SCAN+SOC single point with band energies (12 atoms, 32 k-points, with a search for the band edges over many further k-points): 6.5 min on 16 vCPUs (Intel Xeon).", "Together these used 2.0 vCPU-hours."]}}